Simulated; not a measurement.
{"formula": "BaLaAu3", "space_group": "Cmcm", "property": "electric field gradients and quadrupole couplings", "method": {"name": "r²SCAN", "program": "dft", "known_error": "These runs use's own PAW data, which differ from the ground state's."}, "notes": ["The gradients are for atoms at rest. Vzz is the tensor's principal value of largest size. A coupling is the size of eQVzz/h, for the isotope's tabulated quadrupole moment Q (Stone, IAEA, INDC(NDS)-0833, 2021). A site's number counts its element's sites in the structure's order.", "Spin–orbit coupling is left out, which can move the gradients at and beside Au. In our tests it moved some heavy elements' by next to nothing, and Bi's in Bi₂Se₃ by over half."], "caution": "Some of these results are doubtful; see the notes after them.", "values": {"sites": {"Ba": {"Vzz_1e21_V_per_m2": -2.17, "asymmetry": 0.69, "isotope": "137Ba", "quadrupole_coupling_size_MHz": 12.4, "highest_NQR_line_MHz": 6.67}, "La": {"Vzz_1e21_V_per_m2": 2.63, "asymmetry": 0.58, "isotope": "139La", "quadrupole_coupling_size_MHz": 13.1, "highest_NQR_line_MHz": 2.7}, "Au1": {"Vzz_1e21_V_per_m2": 29.7, "asymmetry": 0.28, "Vzz_axis": "along a", "isotope": "197Au", "quadrupole_coupling_size_MHz": 393, "highest_NQR_line_MHz": 199}, "Au2": {"Vzz_1e21_V_per_m2": 25.9, "asymmetry": 0.27, "Vzz_axis": "along a", "isotope": "197Au", "quadrupole_coupling_size_MHz": 343, "highest_NQR_line_MHz": 174}, "Au3": {"Vzz_1e21_V_per_m2": 20.8, "asymmetry": 0.84, "Vzz_axis": "along a", "isotope": "197Au", "quadrupole_coupling_size_MHz": 275, "highest_NQR_line_MHz": 153}}}, "structure": {"cell": {"a": 4.169, "b": 29.153, "c": 4.664}, "sites": [["Ba", "4c", 0, 0.0722, 0.25], ["La", "4c", 0, 0.7976, 0.25], ["Au", "4c", 0, 0.3765, 0.25], ["Au", "4c", 0, 0.4732, 0.25], ["Au", "4c", 0, 0.6882, 0.25]], "relaxed_in": "r²SCAN", "starting_structure": "a calculated one from the Alexandria database"}, "ground_state": {"method": "r²SCAN", "program": "dft", "energy_above_hull_meV_per_atom": 1, "magnetic_order": "none"}, "notes_on_the_results": {"notes": ["By Löwdin's projections in the DFT code, Au1's d orbitals hold 9.68 electrons, and dxy + dx²−y² − (dxz + dyz)/2 − dz² is +0.01, with z along the axis of Vzz; Au2's d orbitals hold 9.74 electrons, and dxy + dx²−y² − (dxz + dyz)/2 − dz² is −0.01, with z along the axis of Vzz; Au3's d orbitals hold 9.61 electrons, and dxy + dx²−y² − (dxz + dyz)/2 − dz² is −0.01, with z along the axis of Vzz. These counts move charge from anions to cations, so they compare only between sites with like neighbours, and to about 0.03 electron. A positive imbalance makes Vzz more positive, but uneven p orbitals, which aren't counted, often outweigh it.", "The gradient at Au1, Au2 and Au3 is less sure than the known error says. Those of linear gold(I) were 11 to 38% too small, and those of square-planar gold(III) up to 1.9 mm/s off, most of all where the measured one is near zero.", "At Ba and La, a coarser mesh of k-points may change the gradient by up to a quarter, or by 0.04 × 10²¹ V/m² where it is small.", "Where the asymmetry is near 1, Vzz's sign and axis say little."]}, "run_times": {"this_property": ["r²SCAN single point with electric field gradients (10 atoms, 1,440 k-points): 76 s on 16 vCPUs (Intel Xeon).", "r²SCAN single point with electric field gradients on a coarser k-mesh as a check (10 atoms, 630 k-points): 1.9 min on 4 vCPUs (Intel Xeon).", "r²SCAN single point (10 atoms, 432 k-points): 20 s on 16 vCPUs (AMD EPYC).", "Together these used 33 vCPU-minutes."]}}